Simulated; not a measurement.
{"formula": "Ra2YIrO6", "space_group": "Fm-3m", "property": "electric field gradients and quadrupole couplings", "method": {"name": "r²SCAN", "program": "dft", "known_error": "In our tests on 74 crystals, none a known magnet or with a U, 83 quadrupole couplings lay typically 10% from the measured ones, but small ones can be far off, and in four salts with nearly degenerate d orbitals Fe's Mössbauer splittings were mostly 1.6 to 3 times too large."}, "notes": ["The gradients are for atoms at rest. Vzz is the tensor's principal value of largest size. A coupling is the size of eQVzz/h, for the isotope's tabulated quadrupole moment Q (Stone, IAEA, INDC(NDS)-0833, 2021).", "Spin–orbit coupling is left out, which can move the gradients at and beside Ir. In our tests it moved some heavy elements' by next to nothing, and Bi's in Bi₂Se₃ by over half.", "The gradients are those of the magnetic state, whose order, uneven filling of the orbitals or slight distortion can give a site a gradient or an asymmetry that the structure's symmetry forbids. Where it makes a site's atoms differ, the largest is given. An NQR line leaves out the hyperfine field of that order, which would split it.", "The remaining notes are on the crystal's structure and ground state.", "Nearly all the compounds of Ra from which the hull is built are copies of like elements' compounds, so a missing competing phase is likelier than usual.", "Without a U, r²SCAN can turn an insulating oxide or halide with moments into a metal.", "The magnetic orders were compared without spin–orbit coupling, which is strong on Ir, and can change which is lowest.", "r²SCAN can give a metal moments that are too large, or that the real one lacks, and can choose the wrong order."], "caution": "The crystal's structure or ground state is in some doubt; see the notes after the results.", "values": {"sites": {"Ra": {"Vzz_1e21_V_per_m2": 0.0}, "Y": {"Vzz_1e21_V_per_m2": 0.0}, "Ir": {"Vzz_1e21_V_per_m2": 0.0}, "O": {"Vzz_1e21_V_per_m2": 7.42, "asymmetry": 0.0, "Vzz_axis": "along ⟨100⟩ (towards a neighbouring Ir)", "isotope": "17O", "quadrupole_coupling_size_MHz": 4.6, "highest_NQR_line_MHz": 1.38}}}, "structure": {"cell": {"a": 8.441}, "sites": [["Ra", "8c", 0.25, 0.25, 0.25], ["Y", "4a", 0, 0, 0], ["Ir", "4b", 0.5, 0.5, 0.5], ["O", "24e", 0.2654, 0, 0]], "relaxed_in": "r²SCAN", "starting_structure": "a guess, made by putting other elements into another crystal's structure, with its cell estimated from like compounds, by learned potentials and a fit to DFT's volumes"}, "ground_state": {"method": "r²SCAN", "program": "dft", "energy_above_hull_meV_per_atom": 0, "magnetic_order": "ferromagnetic"}, "notes_on_the_results": {"notes": ["Among the atoms of O, Vzz lies along 3 different directions.", "By Löwdin's projections, O's p orbital along the axis of Vzz holds 1.53 electrons, and the two across it 1.71 each on average. These counts move charge from anions to cations, so they compare only between sites with like neighbours, and to about 0.03 electron. In our tests an imbalance of under 0.2 electron followed the gradient poorly.", "The remaining notes are on the crystal's structure and ground state.", "The Ir ions lie on a symmetry axis and, by a rough count from the net moment, may have their d level partly filled. Uniform strains that split it led to no clearly lower state, but no run started from a Jahn–Teller distortion that alternates from ion to ion. So r²SCAN could have missed a gap that needs such a distortion, or an order of the orbitals or charges.", "By the formula's charges, its Ir has four 5d electrons, and in an octahedron spin–orbit coupling usually leaves such an ion with no moment (J = 0). So the real crystal may well have no moments on Ir, and no order of them. In our tests K₂OsBr₆ and Ba₂YIrO₆ kept their moments even with the coupling, though both are really non-magnetic (Warzanowski et al., doi:10.1103/PhysRevB.108.125120, 2023; and Hammerath et al., arXiv:1707.06027, 2017)."]}, "run_times": {"this_property": ["r²SCAN single point with electric field gradients, 2 runs (10 atoms, spin-polarised): 20 s (11×11×11 k-mesh) and 34 s (14×14×14 k-mesh) on 16 vCPUs (Intel Xeon).", "r²SCAN single point (10 atoms, 1,024 k-points, spin-polarised): 34 s on 4 vCPUs (Intel Xeon).", "Together these used 17 vCPU-minutes."]}}